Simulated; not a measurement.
{"material": "amorphous In₅₉Zn₂₇Ga₁₄ oxide", "nominal_atomic_percent": {"Ga": 5.92, "In": 24.95, "O": 57.72, "Zn": 11.42}, "how_its_cells_were_made": "The learned potential PET-MAD-S 1.6 cooled 6 melts of about 100 atoms (starting temperature 2900 to 3500 K) at 64 to 210 K/ps, with its pressure corrected to DFT's, to 45% of their starting temperature, and then to 300 K in a few ps. VASP, in r²SCAN+rVV10 without spin, then relaxed each glass's atoms and volume at 0 K. Springs kept the hot anions from pairing. So fast a quench leaves more disorder than a real glass has, and the composition may really crystallise or unmix.", "cell": "Number 1 of 6. One cell's values scatter about the glass's.", "atoms_in_the_cell": {"Ga": 6, "In": 24, "O": 56, "Zn": 11}, "structure": {"method": "A learned potential's quench, last relaxed in r²SCAN+rVV10 by our DFT code.", "cubic_cell_side_angstrom": 10.72, "positions_angstrom": {"Ga": [[0.88, 0.05, 0.28], [4.01, 3.67, 2.54], [8.14, 7.39, 1.58], [1.41, 1.11, 8.13], [8.61, 9.86, 10.5], [3.56, 3.6, 7.77]], "In": [[6.8, 1.51, 2.76], [7.58, 7.11, 5.34], [4.14, 2.08, 10.59], [0.12, 6.77, 5.09], [6.48, 1.44, 6.26], [1.32, 3.54, 10.7], [6.44, 4.83, 7.94], [5.57, 9.76, 0.68], [3.09, 9.13, 9.18], [9.94, 4.65, 2.72], [7.7, 3.99, 4.63], [1.71, 3.98, 5.25], [1.43, 1.93, 2.87], [0.34, 7.41, 0.14], [9.04, 10.36, 6.93], [7.44, 1.97, 9.5], [5.02, 6.7, 2.9], [9.9, 3.23, 7.23], [9.92, 9.54, 3.11], [6.5, 4.38, 0.85], [4.45, 9.22, 5.78], [3.5, 5.95, 10.3], [9.05, 4.94, 9.93], [6.03, 7.48, 9.17]], "O": [[2.8, 10.12, 4.75], [8.84, 0.72, 2.9], [1.04, 5.29, 3.7], [4.48, 5.14, 1.22], [0.64, 8.02, 3.31], [0.24, 2.71, 4.38], [9.59, 8.73, 1.04], [3.1, 3.79, 9.54], [8.21, 8.25, 3.31], [10.41, 1.26, 7.55], [4.7, 5.81, 8.53], [7.5, 10.42, 5.43], [7.06, 5.69, 9.98], [4.41, 8.36, 7.65], [3.17, 4.88, 6.47], [8.1, 3.45, 2.7], [6.52, 5.27, 5.72], [8.31, 3.22, 0.21], [0.24, 4.94, 6.51], [1.61, 5.76, 0.72], [9.04, 5.67, 4.41], [3.36, 7.8, 2.49], [9.37, 7.95, 6.12], [1.71, 1.41, 9.97], [8.53, 2.48, 5.79], [7.2, 8.43, 0.17], [1.51, 9.11, 10.59], [6.07, 2.53, 4.48], [0.12, 4.03, 9.11], [10.09, 6.62, 9.19], [2.34, 2.33, 7.01], [1.15, 0.01, 2.18], [9.88, 0.56, 0.02], [2.77, 2.79, 1.42], [5.71, 10.42, 2.65], [5.39, 2.67, 1.73], [9.08, 9.36, 8.78], [4.17, 5.0, 3.79], [4.71, 0.42, 6.38], [10.44, 10.33, 5.13], [8.2, 3.82, 8.25], [3.04, 2.63, 4.1], [5.24, 3.21, 7.07], [6.85, 6.14, 2.17], [9.47, 6.03, 1.15], [5.75, 3.12, 9.79], [5.69, 7.96, 4.62], [1.95, 10.15, 7.73], [7.23, 0.41, 0.27], [0.1, 3.07, 1.6], [4.17, 0.05, 10.28], [4.48, 8.02, 10.48], [2.18, 6.9, 8.94], [1.81, 7.57, 6.05], [7.49, 0.77, 7.92], [7.21, 7.02, 7.55]], "Zn": [[1.95, 6.51, 2.56], [9.0, 7.61, 8.02], [3.3, 1.25, 5.46], [2.27, 9.25, 3.11], [0.84, 5.75, 8.17], [3.25, 6.74, 7.2], [4.87, 4.19, 5.36], [9.6, 1.35, 4.64], [9.25, 1.89, 1.31], [6.85, 9.52, 3.89], [1.31, 9.46, 5.99]]}}, "density": {"method": "The volume that VASP's r²SCAN+rVV10 gave after the learned potential's quench.", "known_error": "It was 4% from the measured density (root mean square) in 45 oxide glasses and dense films.", "g_per_cm3": 6.45}, "thermal_conductivity": {"method": "Calculated by the harmonic theory of Allen and Feldman, in r²SCAN+rVV10 without spin, by our plane-wave PAW DFT code. That relaxed the cell's atoms again at its volume, to 0.003 eV/Å, and found its force constants by perturbation theory, at 500 eV and Γ. They were interpolated to 4×4×4 wavevectors, with the long-ranged forces of the Born charges. A mode's diffusivity sums its couplings to the others by the heat flux, and we gave that sum's delta function a Gaussian's standard deviation of 1 meV, which is four spacings of the lower half of the modes. The modes have Bose–Einstein statistics, and the structure is frozen at every temperature. Anharmonicity, the long free paths of sound waves, any electrons' heat and a film's interfaces are left out.", "known_error": "It usually reads low, and it failed its check on films. For about 55 bulk oxide glasses at room temperature, it gave a median 0.8 of the measured value, and 0.65 to 1.1 for eight in ten. About a quarter of those were measured as diffusivities, which we multiplied by our own heat capacities. For 19 oxide and nitride films the median was 0.8 too, but that range was 0.5 to 1.6, and it predicted the changes between one laboratory's films no better than assuming none. In–Zn and In–Ga–Zn oxides read 0.45 to 0.75, and no oxide of Hf or Zr could be checked. Other temperatures are nearly unchecked, and the cold values can be much lower still, as Si₃N₄'s was at 100 K.", "at_300_k_w_per_m_k": 0.784, "along_x_y_and_z_at_300_k_w_per_m_k": [0.79, 0.8, 0.763], "by_temperature_w_per_m_k": {"100 K": 0.448, "150 K": 0.584, "200 K": 0.678, "250 K": 0.741, "300 K": 0.784, "400 K": 0.836, "500 K": 0.864, "600 K": 0.88}}, "dielectric_response": {"method": "Perturbation theory in r²SCAN+rVV10 by our DFT code, on a shifted 2×2×2 mesh, with the ions' part from the harmonic modes at Γ. One soft mode can dominate that part in a cell.", "known_error": "These weren't themselves checked against measurements. In 356 oxide cells both constants were a median 2% above those of a method in VASP, whose static constant erred by about 25% against measured oxides. That one was 1.6 to 1.8 times too high for five of nine films with much La or Zr, and only 0.4 to 0.6 of the four highest measured constants, those of Nb₂O₅, SrTa₂O₆, LaLuO₃ and a bismuth borate.", "electronic_dielectric_constant": 4.42, "static_dielectric_constant": 17.5, "mean_born_charges_e": {"Ga": 2.98, "In": 3.26, "O": -2.13, "Zn": 2.11}}, "notes_on_the_results": {"remarks": ["1 of the 6 melts showed Bragg peaks at first, and ended amorphous only when cooled again, faster."]}, "run_times": ["r²SCAN+rVV10 relaxation, perturbation theory with a field and Allen–Feldman sums in our DFT code (97 atoms): 619 s on 16 vCPUs (AMD EPYC)."]}